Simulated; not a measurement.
{"formula": "CsGdZnTe3", "space_group": "Cmcm", "property": "the gap and the moments in HISS, a hybrid with two range separations", "method": {"name": "a middle-range hybrid, starting from the crystal as relaxed in r²SCAN+rVV10", "program": "dft", "run_in": "HISS", "in_general": "HISS has exact exchange only at middle range (Lucero et al., 2012). Spin–orbit coupling and zero-point motion are left out. Allowing for those, in our tests it usually beat HSE06 in main-group semiconductors above 1.5 eV (tetrahedral ones mostly within 0.3), copper and silver halides, and wide-gap ionic crystals, though there it stays too narrow. Narrower gaps were too wide, and transition-metal oxides' by up to 3 eV. The DFT code gives the levels and the moments, and our own scripts find the band edges among them.", "caveats": ["Spin–orbit coupling, which is left out, may narrow this gap. In our tests on 257 tellurides, pooled over methods from PBE and r²SCAN to hybrids and G₀W₀, it took 0.2 eV off the gap in the median, and up to 0.6.", "The authors of HISS fitted its three parameters partly to the band gaps of a small set of solids, and this crystal may have been among them."]}, "notes": ["The DFT code calculated the crystal as relaxed in r²SCAN+rVV10, with no atom moved and in its magnetic order, in HISS, which has exact exchange only at middle range, on PBE: at most 36%, where two electrons are 0.8 Å apart, and none where they meet or are far apart."], "structure": {"cell": {"a": 4.413, "b": 16.711, "c": 11.714}, "sites": [["Cs", "4c", 0, 0.2563, 0.25], ["Gd", "4a", 0, 0, 0], ["Zn", "4c", 0, 0.5403, 0.25], ["Te", "4c", 0, 0.9419, 0.25], ["Te", "8f", 0, 0.376, 0.5592]], "relaxed_in": "r²SCAN+rVV10", "starting_structure": "a measured one from the Crystallography Open Database"}, "values": {"band_gap_by_HISS_in_eV": 2.36, "excess_of_the_least_direct_gap_over_the_band_gap_by_HISS_in_eV": 0.05}, "notes_on_the_results": {"notes": ["Band gap (HISS): 2.36 eV, indirect. The least direct gap is 2.41 eV. That is in the zone of the magnetic cell, which is twice as large as the crystal's primitive cell and folds its bands. Spin–orbit coupling, which is left out, may narrow this gap. In our tests on 257 tellurides, pooled over methods from PBE and r²SCAN to hybrids and G₀W₀, it took 0.2 eV off the gap in the median, and up to 0.6. r²SCAN+rVV10's own gap is 1.79 eV, and direct.", "Moments in HISS: Gd 7.04 (7.02 before) μB, with a net moment of 0.00 μB per formula unit."]}, "run_times": {"this_calculation": ["HISS single point with band energies (24 atoms, 8 k-points, bands at 4 k-points, spin-polarised): 10 min on 32 vCPUs (AMD EPYC)."]}}